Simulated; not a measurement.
{"formula": "Li4Ta3NbO12", "space_group": "R3", "property": "orbital make-up of the electronic states", "method": {"name": "r²SCAN, with Löwdin's projections of the states", "program": "our DFT code", "known_error": "In our tests on 61 crystals, our DFT code and VASP agreed within 0.05 eV on a centre and 1 point on a share nine times in ten, but another choice of orbitals often changes a share by 10 to 60% of itself, and typically moves a centre by 0.1 eV, or by 0.3 for an early metal's d and 0.7 for a metal's p."}, "notes": ["Our DFT code projects the states on free atoms' orbitals, made orthogonal by Löwdin's method, and our own script averages over energy, so counts and shares are approximate.", "A shell's centre is the mean energy of the middle 80% of its filled states, over all its element's atoms, and its marks are the means around their 10% and 90% points. Its count includes its share of the bonds, so a formally empty shell has one too.", "What a shell has below the lowest energy that is counted, as in the 2s bands of N, O and F, is left out, so its count can be short.", "Energies are from the valence-band top, and states are counted down to −12 eV. A shell may have gaps between its marks, so its centre is a mean and needn't be a level. Weight in a distant band can pull a mark far out, and the centre too.", "The shares of the highest filled and the lowest empty state are means over any states that are degenerate with them. Those within 0.3 eV can differ, since a flatter band nearby can outweigh that state.", "The rest of the states lies in shells that aren't named, such as most elements' outer s, or in no orbital, as between the atoms. Most metals' empty p shells aren't projected on, so their neighbours' counts and shares take in part of that weight.", "These states are calculated without spin–orbit coupling, which would split Ta 5d.", "The remaining notes are on the crystal's structure and ground state.", "In a wide-gap oxide of Ti, V, Nb, Ta, Mo or W, the gap in r²SCAN is typically 0 to 15% below the measured edge of absorption, by our tests."], "values": {"filled_shells": {"Ta 5d": {"electrons_per_atom": 2.3, "centre_eV": -3.38, "lower_mark_eV": -4.7, "upper_mark_eV": -1.3}, "Nb 4d": {"electrons_per_atom": 2.5, "centre_eV": -3.41, "lower_mark_eV": -4.7, "upper_mark_eV": -1.4}, "O 2p": {"electrons_per_atom": 5.0, "centre_eV": -1.94, "lower_mark_eV": -4.3, "upper_mark_eV": -0.3}}, "shares_within_0.3_eV_of_the_valence_band_top_percent": {"O 2p": 97, "Ta 5d": 1, "the rest": 2}, "shares_within_0.3_eV_of_the_conduction_band_bottom_percent": {"Nb 4d": 47, "Ta 5d": 35, "O 2p": 14, "the rest": 4}, "shares_of_the_highest_filled_state_percent": {"O 2p": 98, "the rest": 1}, "shares_of_the_lowest_empty_state_percent": {"Ta 5d": 48, "Nb 4d": 40, "O 2p": 10, "the rest": 1}}, "structure": {"cell": {"a": 5.136, "c": 27.638}, "sites": [["Li", "3a", 0, 0, 0], ["Li", "3a", 0, 0, 0.2489], ["Li", "3a", 0, 0, 0.4987], ["Li", "3a", 0, 0, 0.7482], ["Ta", "3a", 0, 0, 0.1405], ["Ta", "3a", 0, 0, 0.3905], ["Ta", "3a", 0, 0, 0.8904], ["Nb", "3a", 0, 0, 0.6402], ["O", "9b", 0.0459, 0.7025, 0.3567], ["O", "9b", 0.0469, 0.3439, 0.1067], ["O", "9b", 0.0469, 0.3436, 0.6066], ["O", "9b", 0.0471, 0.703, 0.8567]], "relaxed_in": "r²SCAN", "starting_structure": "an ordered model of a disordered alloy, made by putting other elements into a structure from the Materials Project or the Crystallography Open Database and relaxing it with the learned potential PET-OMat"}, "ground_state": {"method": "r²SCAN", "program": "our DFT code", "energy_above_hull_meV_per_atom": 1, "magnetic_order": "none"}, "run_times": {"this_property": ["Our DFT code, r²SCAN single point with density of states (20 atoms, 6×6×6 k-mesh, 13×13×13 k-mesh for the density of states): 43 s on 16 vCPUs (AMD EPYC)."]}}